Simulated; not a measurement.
{"material": "amorphous Al₅₆Zr₃₉Hf₅ oxide", "nominal_atomic_percent": {"Al": 20.59, "Hf": 1.84, "O": 63.24, "Zr": 14.34}, "how_its_cells_were_made": "The learned potential PET-MAD-S 1.6 cooled 6 melts of about 99 atoms (starting temperature 3400 to 4000 K) at 75 to 87 K/ps, with its pressure corrected to DFT's, to 45% of their starting temperature, and then to 300 K in a few ps. VASP, in r²SCAN+rVV10 without spin, then relaxed each glass's atoms and volume at 0 K. Springs kept the hot anions from pairing. So fast a quench leaves more disorder than a real glass has, and the composition may really crystallise or unmix.", "cell": "Number 1 of 6. One cell's values scatter about the glass's.", "atoms_in_the_cell": {"Al": 20, "Hf": 2, "O": 62, "Zr": 14}, "structure": {"method": "A learned potential's quench, last relaxed in r²SCAN+rVV10 by our DFT code.", "cubic_cell_side_angstrom": 10.552, "positions_angstrom": {"Al": [[4.31, 7.84, 0.65], [2.6, 5.55, 7.89], [1.77, 8.16, 6.8], [5.41, 7.81, 3.51], [0.15, 10.54, 7.68], [6.55, 3.86, 1.22], [4.16, 3.11, 4.77], [1.64, 1.38, 5.58], [5.25, 1.75, 2.92], [0.15, 0.92, 2.93], [5.38, 0.0, 0.53], [7.52, 8.59, 1.38], [7.04, 6.62, 9.83], [4.79, 7.6, 8.06], [5.79, 4.88, 6.88], [8.24, 10.02, 6.69], [6.72, 5.0, 4.24], [1.57, 4.28, 5.08], [9.48, 3.16, 4.05], [2.35, 6.8, 3.85]], "Hf": [[0.97, 9.51, 0.64], [9.52, 9.1, 4.19]], "O": [[6.58, 6.81, 4.34], [4.14, 4.69, 7.85], [7.11, 10.3, 0.95], [5.2, 1.65, 4.67], [8.75, 7.98, 2.49], [8.36, 2.54, 5.22], [9.92, 5.33, 0.96], [0.09, 3.02, 10.15], [6.8, 0.57, 6.65], [7.72, 9.08, 5.2], [2.8, 0.2, 5.08], [4.13, 1.32, 7.35], [1.06, 6.57, 2.65], [0.56, 7.65, 10.55], [6.72, 2.31, 2.22], [0.36, 7.38, 7.52], [9.4, 3.57, 8.03], [9.46, 7.09, 4.8], [5.92, 6.67, 7.12], [1.5, 5.18, 9.23], [7.81, 2.84, 0.11], [2.77, 8.8, 1.52], [5.06, 1.19, 9.85], [4.44, 9.34, 10.22], [0.73, 9.66, 3.03], [2.03, 7.94, 5.08], [6.35, 3.46, 7.92], [0.06, 4.5, 4.29], [9.03, 0.78, 7.71], [1.89, 9.74, 7.61], [7.47, 5.06, 5.98], [3.96, 6.92, 3.12], [10.1, 9.82, 6.06], [4.93, 3.79, 0.4], [4.77, 9.28, 4.25], [1.48, 4.71, 6.79], [8.41, 6.03, 8.78], [10.39, 9.71, 9.27], [7.99, 7.96, 10.4], [4.69, 9.27, 7.51], [10.38, 0.61, 1.0], [5.82, 8.09, 1.77], [2.57, 2.86, 5.41], [3.37, 6.32, 0.69], [8.18, 8.49, 7.62], [0.3, 1.73, 4.53], [2.75, 5.09, 4.12], [1.94, 1.17, 2.39], [8.28, 4.57, 3.41], [4.58, 0.38, 2.07], [9.78, 2.51, 2.41], [3.08, 7.2, 7.68], [2.61, 2.66, 9.35], [5.35, 7.09, 9.67], [5.27, 4.35, 5.25], [4.04, 3.01, 3.01], [8.92, 0.19, 3.13], [5.88, 4.86, 2.6], [2.13, 4.04, 1.34], [0.99, 1.55, 7.24], [7.24, 5.24, 0.33], [2.13, 0.3, 10.27]], "Zr": [[3.5, 0.01, 8.72], [1.35, 5.85, 0.6], [2.94, 10.02, 3.19], [9.68, 7.83, 8.95], [8.93, 4.36, 9.97], [0.85, 3.31, 8.25], [1.61, 2.19, 0.63], [9.62, 6.03, 3.02], [5.0, 0.04, 5.92], [4.65, 3.04, 9.12], [7.79, 7.08, 6.09], [8.41, 1.33, 1.42], [7.95, 2.39, 7.05], [3.9, 4.9, 2.2]]}}, "density": {"method": "The volume that VASP's r²SCAN+rVV10 gave after the learned potential's quench.", "known_error": "It was 4% from the measured density (root mean square) in 45 oxide glasses and dense films.", "g_per_cm3": 4.47}, "thermal_conductivity": {"method": "Calculated by the harmonic theory of Allen and Feldman, in r²SCAN+rVV10 without spin, by our plane-wave PAW DFT code. That relaxed the cell's atoms again at its volume, to 0.003 eV/Å, and found its force constants by perturbation theory, at 500 eV and Γ. They were interpolated to 4×4×4 wavevectors, with the long-ranged forces of the Born charges. A mode's diffusivity sums its couplings to the others by the heat flux, and we gave that sum's delta function a Gaussian's standard deviation of 1.3 meV, which is four spacings of the lower half of the modes. The modes have Bose–Einstein statistics, and the structure is frozen at every temperature. Anharmonicity, the long free paths of sound waves, any electrons' heat and a film's interfaces are left out.", "known_error": "It usually reads low, and it failed its check on films. For about 55 bulk oxide glasses at room temperature, it gave a median 0.8 of the measured value, and 0.65 to 1.1 for eight in ten. About a quarter of those were measured as diffusivities, which we multiplied by our own heat capacities. For 19 oxide and nitride films the median was 0.8 too, but that range was 0.5 to 1.6, and it predicted the changes between one laboratory's films no better than assuming none. In–Zn and In–Ga–Zn oxides read 0.45 to 0.75, and no oxide of Hf or Zr could be checked. Other temperatures are nearly unchecked, and the cold values can be much lower still, as Si₃N₄'s was at 100 K.", "at_300_k_w_per_m_k": 1.03, "along_x_y_and_z_at_300_k_w_per_m_k": [1.02, 1.09, 0.992], "by_temperature_w_per_m_k": {"100 K": 0.433, "150 K": 0.653, "200 K": 0.82, "250 K": 0.944, "300 K": 1.03, "400 K": 1.15, "500 K": 1.22, "600 K": 1.26}}, "dielectric_response": {"method": "Perturbation theory in r²SCAN+rVV10 by our DFT code, on a shifted 2×2×2 mesh, with the ions' part from the harmonic modes at Γ. One soft mode can dominate that part in a cell.", "known_error": "These weren't themselves checked against measurements. In 356 oxide cells both constants were a median 2% above those of a method in VASP, whose static constant erred by about 25% against measured oxides. That one was 1.6 to 1.8 times too high for five of nine films with much La or Zr, and only 0.4 to 0.6 of the four highest measured constants, those of Nb₂O₅, SrTa₂O₆, LaLuO₃ and a bismuth borate.", "electronic_dielectric_constant": 3.63, "static_dielectric_constant": 13.9, "mean_born_charges_e": {"Al": 2.9, "Hf": 4.81, "O": -2.2, "Zr": 4.93}}, "run_times": ["r²SCAN+rVV10 relaxation, perturbation theory with a field and Allen–Feldman sums in our DFT code (98 atoms): 588 s on 16 vCPUs (AMD EPYC)."]}